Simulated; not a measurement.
{"formula": "SrMnCl6", "space_group": "C2/c", "property": "a calculation that gave no result", "of": {"calculation": "magnetocrystalline anisotropy", "settings": {"functional": "r2SCAN", "self-consistent": false}}, "method": {"name": "magnetocrystalline anisotropy, for the crystal as relaxed in r²SCAN+U+rVV10 (U = 1.7 eV on Mn)", "program": "dft"}, "notes": ["The remaining notes are on the crystal's structure and ground state.", "In our tests on five chlorides and bromides, the gap in r²SCAN with a U was up to 1.5 eV too narrow.", "r²SCAN+U+rVV10 can choose the wrong magnetic order, or give one to a crystal that really has none."], "structure": {"cell": {"a": 9.319, "b": 8.302, "c": 10.053, "beta": 92.13}, "sites": [["Sr", "4e", 0, 0.5297, 0.25], ["Mn", "4c", 0.25, 0.25, 0], ["Cl", "8f", 0.0238, 0.1839, 0.9272], ["Cl", "8f", 0.1874, 0.2224, 0.2176], ["Cl", "8f", 0.1872, 0.4829, 0.5015]], "relaxed_in": "r²SCAN+U+rVV10 (U = 1.7 eV on Mn)", "starting_structure": "a guess, made by putting other elements into another crystal's structure, and relaxing or resizing it with learned potentials"}, "ground_state": {"method": "r²SCAN+U+rVV10", "program": "dft", "energy_above_hull_meV_per_atom": 11, "magnetic_order": "ferromagnetic"}, "notes_on_the_results": {"notes": ["The anisotropy is not settled, since second variation comes out unstable, and self-consistent runs alone aren't made for an order of so low a symmetry. The finest k-mesh has 30 points, with a smearing of 0.05 eV. An unstable response may be the method's fault, or the calculated collinear order may be no minimum."]}, "run_times": {"this_calculation": ["r²SCAN single point with force-theorem magnetic anisotropy, stopped by an error, 3 runs (16 atoms, 30 k-points, spin-polarised): 40 to 74 s each on 16 vCPUs (Intel Xeon), summing to 2.8 min.", "r²SCAN single point (16 atoms, 30 k-points, spin-polarised): 62 s on 4 vCPUs (Intel Xeon).", "pymatgen, Ewald sums of magnetic dipoles: 1 s on 4 vCPUs (AMD EPYC).", "Together these used 49 vCPU-minutes."]}}